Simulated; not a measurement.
{"formula": "Cd2SbBr", "space_group": "I-42d", "property": "spin–orbit splittings at the band edges", "method": {"name": "r²SCAN with spin–orbit coupling", "program": "dft", "known_error": "In our tests on 11 semiconductors with no atom heavier than tellurium, r²SCAN's split-off energies were typically 5% under the measured ones (in Carrier and Wei, arXiv:cond-mat/0403409), while its gaps are usually too narrow, and its spin splittings have had only one test against measurement (Sakano et al., arXiv:1205.3005)."}, "notes": ["The bands, and so the gap, were made self-consistent with spin–orbit coupling, with no atom moved.", "Coordinates of k are in the reciprocal axes of the conventional cell.", "The remaining notes are on the crystal's structure and ground state.", "Without spin–orbit coupling, a narrow gap in r²SCAN+rVV10 of a compound of Sb, Te, Hg or Tl can be too wide as well as too narrow."], "values": {"r²SCAN_gap_without_the_coupling_eV": 0.9, "r²SCAN_gap_with_the_coupling_eV": 0.83, "valence_top_at": "near k = (0.19, 0.19, 0)", "conduction_bottom_at": "Γ", "valence_spin_splitting_meV": 54, "conduction_spin_splitting_meV": 0, "conduction_spin_splitting_coefficient_α_eV_Å": 0.09}, "structure": {"cell": {"a": 6.318, "c": 13.671}, "sites": [["Cd", "8d", 0.2238, 0.25, 0.125], ["Sb", "4a", 0, 0, 0], ["Br", "4b", 0, 0, 0.5]], "relaxed_in": "r²SCAN+rVV10", "starting_structure": "a calculated one from the Alexandria database"}, "ground_state": {"method": "r²SCAN+rVV10", "program": "dft", "energy_above_hull_meV_per_atom": 77, "magnetic_order": "none"}, "notes_on_the_results": {"notes": ["Without the coupling, neither edge is a threefold level that lies clear of the other bands, so no split-off energy is given.", "Spins at the valence edge: the band's two branches lie 54 meV apart. The edge is a valley away from the k-points at which time reversal makes them meet, so it has no linear coefficient. Of such points the band comes nearest to the edge at Γ, 36 meV lower, near which its branches part by 2αk, with α of 0.23 eV Å across [0 0 1] and next to nothing along it.", "Spins at the conduction edge: the band's two branches lie within 1 meV of each other. Near Γ they part by 2αk, with a linear coefficient α of 0.09 eV Å across [0 0 1] and next to nothing along it. The spins turn the opposite way to k as k goes round the point, in Dresselhaus's pattern. Their component along any one axis makes up at most 50% of their squared length, with each direction of k weighted by its splitting squared. Rashba's pattern makes up 0% of the spins' squared length, with the same weights."]}, "run_times": {"this_property": ["r²SCAN single point, 2 runs (8 atoms): 9 s (32 k-points) and 36 s (147 k-points) on 4 vCPUs (Intel Xeon).", "r²SCAN single point with band energies, 3 runs (8 atoms, 75 k-points): from 27 s (bands at 56 k-points) to 37 s (bands at 12 k-points) on 4 vCPUs (Intel Xeon), summing to 97 s.", "r²SCAN+SOC single point with band energies (8 atoms, 75 k-points, with a search for the band edges over many further k-points): 43 s on 16 vCPUs (Intel Xeon).", "Together these used 21 vCPU-minutes."]}}